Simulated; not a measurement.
{"what": "the O 1s, Si 2p and Hf 4f XPS lines at a defect", "defect": "a vacancy of O", "passivant": "2 H", "place": "0.5 Å into the monoclinic HfO₂ from interface 2, monoclinic HfO₂(001) over amorphous SiO₂", "stack": "monoclinic HfO₂(001) on amorphous SiO₂", "model": "The clean cell has 267 atoms and is 11.5 × 11.6 Å in the plane. It repeats 13 Å of monoclinic HfO₂ and 14 Å of amorphous SiO₂, with no vacuum. The periodic stack has 13 Å of monoclinic HfO₂(001), at its own lattice, and 14 Å of amorphous SiO₂, with two abrupt interfaces and no hydrogen. The glass was melted and quenched between the crystal's faces, with springs to keep the crystal whole, on the learned potential NEP89, and then annealed on the learned potential PET-MAD, while a restraint kept the layers from polarising along the normal. This one was chosen from 8 that r²SCAN relaxed, by their energies, gaps, built-in fields and odd coordinations. r²SCAN aged it by keeping whichever of 377 local disturbances lowered it, and relaxed its atoms and its period. It is one model of many possible local structures.", "method": "XPS binding energies by ΔSCF in VASP 6.6.1, with plane waves to 420 eV and PAW potentials, in the screened hybrid HSE06, the meta-GGA r²SCAN and the GGA PBEsol, each self-consistent. A binding energy is the total energy with one core electron taken from one atom, less the ground state's, with the atoms held. The valence electrons relax about the hole. The hole is spherical and has no spin, and the other core electrons are frozen, so there are no multiplets, spin–orbit splittings, satellites or widths. The structures were relaxed beforehand in our DFT code's HSE06. The runs have the one k-point (¼, ¼, ¼). The electron leaves the cell, and the hole's periodic images are removed by this study's own solution of Komsa and Pasquarello's model, with the layers' calculated optical permittivities. That leaves a lone hole at its nearest interface, with the thick layer on each side going on for ever, and with any layer of under 8.5 Å between them as it is. No layer has free carriers. The defect has the lowest form that a search found near its site, from starts that were built by rule or proposed by learned potentials. It's named as it was built, and its bonds show what it became. Only a few of the added and near atoms have a hole. Most near ones were picked for a bond to an added atom or for the largest change of their potential in our DFT code, so they aren't typical. Each charge has the spin that a search for lower electronic states found in our DFT code, and keeps it with the hole. Of the charges that stayed at the defect, those given are up to three that HSE06 has lowest as the Fermi level crosses the gap of monoclinic HfO₂, with the one at its top, and the neutral one of a bare O vacancy. None under −4 was tried, and those over +4 only for some impurities and added protons. The defect's own images are removed by that model too, with static permittivities, and its cell is lined up with the clean stack at the far atoms. The PAW files are H, Hf_sv_GW, O and Si_GW. VASP's warning from BRMIX comes once, as a charged cell's run starts from neutral atoms' densities, and is harmless there. Where mixing didn't settle, a run went on by direct minimisation, and any error from FEXCP is that first try's.", "known_errors": "Against measurements, this study's HSE06 values (r²SCAN's at metals) were off on average by 0.32 eV (28.4%) in 55 shifts of atoms at interfaces or defects (with the right sign in 50 of the 51 of 0.3 eV or more), 0.33 eV (12.1%) in 16 shifts between layers (with the right sign in 16 of the 16 of 0.3 eV or more) and 0.42 eV (42% of a typical shift of 1 eV) in 38 lines counted from another element's or from a metal's Fermi level. Our marks are 25% with nine right signs in ten for each of the first two groups, and 0.5 eV for the third. By those, the first misses. Without GeO₂'s values, whose miss led us to change Ge's PAW file, the first group was 0.29 eV (26.6%) off, and the first misses. 49 more measured values have no calculated one. A measured peak's assignment to a bonding is itself often inferred, and some were measured on another shell, as Ga's and Ge's 3d. Of the shifts in the first two groups, O's 12 were 0.50 eV (32.1%) off; Si's 36 were 0.20 eV (10.8%) off. As a test of the frozen core, HSE06's shifts between gas molecules were set against all-electron ΔSCF in PySCF: O 1s was, on average over 15 shifts, 0.02 eV (1%) off; Si 2p was, on average over 5 shifts, 0.26 eV (12%) too large; Hf 4f was, on average over 3 shifts, 0.29 eV (21%) too large. In r²SCAN, a cell of twice the area moved six shifts in three clean stacks by up to 0.04 eV (4% of a shift of 1 eV), and a 4 × 4 mesh of k-points by up to 0.01. A shift between two layers includes this model's interface dipole. Its error can only be judged from the band offsets, which have the functional's own error too. In our DFT code's HSE06 its barrier for holes from monoclinic HfO₂ into amorphous SiO₂, as a mean over its interfaces, is 0.44 eV (43%) under the median of 2 laboratories' measurements. Over this study's defects the size checks average 0.02, 0.03 and 0.07 eV at charges 0, ±1 and ±2 (about 9, 3 and 6% of the initial-state changes), though far-reaching forms have none. At ±3 and ±4, where few have one, the correction for the defect's images averages 0.4 eV (25%). No higher charge has one, so those are the least sure. ", "notes": ["With the defect in charge +4, the passivant has left the vacancy's neighbours, and bonds only to O207 and O143; Si187 lies 1.5 Å from its own site in the clean stack.", "With the defect in charge 0, Si187 lies 2.6 Å from its own site in the clean stack.", "A hole and its periodic images can pull an empty level under the filled ones, and the lowest state then has electrons in that level, which sudden photoemission need not put there. Where that happened or was likely, or the run didn't settle, the value is instead that of the state which direct minimisation reaches from the ground state's orbitals, with no empty bands, of which VASP warns. That is so in r²SCAN and PBEsol for Hf5 in charge +4."], "conventions": "A shift is positive where the binding energy is higher, and counts from a layer's mean line in the clean stack: O 1s and Hf 4f from that of the monoclinic HfO₂ and Si 2p from that of the amorphous SiO₂. A mean line is that of the layer's regular inner atoms, with their mean initial state and the mean screening of up to three of them. A shift's initial-state part is that of the core's Kohn–Sham level in the ground state, and its final-state part is the rest, which comes from how the hole is screened. Each binding energy is calculated as a difference from the same line in a gas, and put on an absolute scale by the measured O 1s at 539.9 eV in H₂O (as given in Huang, J. Chem. Theory Comput., 20, 7990, 2024) and Si 2p at 107.3 eV in SiH₄ (as given in Ozaki, arXiv:1607.05544, 2016). A shift uses no measured value. The valence edge of monoclinic HfO₂ is its bulk's, at the layer's middle in the clean stack, in each functional's own bands, and a crystal's includes spin–orbit coupling. Its distance from this cell's last filled level is our DFT code's, with r²SCAN's for PBEsol. A measurement from the Fermi level is higher by that level's height over the edge. An IAO charge is an atom's charge in our DFT code's intrinsic atomic orbitals, in HSE06, without the hole. Atoms keep their numbers in the clean stack. A depth counts from the plane that divides two layers, which an interface's own atoms can lie on either side of. Interface 1 is monoclinic HfO₂(001) under amorphous SiO₂. Interface 2 is monoclinic HfO₂(001) over amorphous SiO₂. Added atoms follow the last. A change is an atom's binding energy with the defect, less its own in the clean stack. Places in Å count from the defect's centre, with z across the layers.", "mean_lines_of_the_clean_stack": [{"line": "Hf 4f", "layer": "monoclinic HfO₂", "inner_atoms": 30, "of_which_a_hole_counts_in_the_mean": 3, "shift_eV": "the zero", "Hf 4f binding energy from the valence edge of monoclinic HfO₂, less that of gaseous HfF₄ from the vacuum, eV": {"HSE06": -11.63, "r²SCAN": -10.85, "PBEsol": -10.58}, "standard_deviation_of_their_initial_state_shifts_in_PBEsol_eV": 0.09, "slope_of_the_layer's_initial_state_shifts_along_z_in_PBEsol_eV_per_nm": 0.04, "part of the line that is screening by the other layers, in the continuum model, eV": 0.05}, {"line": "O 1s", "layer": "monoclinic HfO₂", "inner_atoms": 50, "of_which_a_hole_counts_in_the_mean": 3, "shift_eV": "the zero", "O 1s binding energy from the valence edge of monoclinic HfO₂, eV": {"HSE06": 527.41, "r²SCAN": 528.12, "PBEsol": 528.53}, "standard_deviation_of_their_initial_state_shifts_in_PBEsol_eV": 0.21, "slope_of_the_layer's_initial_state_shifts_along_z_in_PBEsol_eV_per_nm": 0.04, "part of the line that is screening by the other layers, in the continuum model, eV": 0.05}, {"line": "Si 2p", "layer": "amorphous SiO₂", "inner_atoms": 20, "of_which_a_hole_counts_in_the_mean": 3, "shift_eV": "the zero", "Si 2p binding energy from the valence edge of monoclinic HfO₂, eV": {"HSE06": 100.25, "r²SCAN": 100.96, "PBEsol": 101.05}, "standard_deviation_of_their_initial_state_shifts_in_PBEsol_eV": 0.18, "slope_of_the_layer's_initial_state_shifts_along_z_in_PBEsol_eV_per_nm": 0.07, "part of the line that is screening by the other layers, in the continuum model, eV": -0.1}, {"line": "O 1s", "layer": "amorphous SiO₂", "inner_atoms": 38, "of_which_a_hole_counts_in_the_mean": 3, "shift_eV": {"HSE06": 1.82, "r²SCAN": 1.88, "PBEsol": 1.8}, "O 1s binding energy from the valence edge of monoclinic HfO₂, eV": {"HSE06": 529.23, "r²SCAN": 530.0, "PBEsol": 530.33}, "standard_deviation_of_their_initial_state_shifts_in_PBEsol_eV": 0.17, "slope_of_the_layer's_initial_state_shifts_along_z_in_PBEsol_eV_per_nm": 0.07, "part of the line that is screening by the other layers, in the continuum model, eV": -0.1}], "the_same_atoms_in_the_clean_stack": [{"atom": "O207", "place": "0.9 Å into the amorphous SiO₂ from interface 2", "bonds_angstrom": {"Si173": 1.6, "Hf3": 2.011}, "bond_angles_degrees": [128], "iao_charge": -0.85, "O 1s shift, eV": {"HSE06": 0.13, "r²SCAN": 0.18, "PBEsol": 0.16}, "parts_of_PBEsol's_shift_eV": {"initial_state": -0.62, "final_state": 0.78}}, {"atom": "O143", "place": "0.3 Å into the monoclinic HfO₂ from interface 2", "bonds_angstrom": {"Hf2": 1.886, "Hf8": 2.033}, "bond_angles_degrees": [115], "iao_charge": -0.7, "O 1s shift, eV": {"HSE06": -0.76, "r²SCAN": -0.72, "PBEsol": -0.69}, "parts_of_PBEsol's_shift_eV": {"initial_state": -0.74, "final_state": 0.05}}, {"atom": "Si187", "place": "0.6 Å into the amorphous SiO₂ from interface 2", "bonds_angstrom": {"O243": 1.616, "O216": 1.623, "O239": 1.664, "O212": 1.667}, "iao_charge": 1.75, "Si 2p shift, eV": {"HSE06": -0.12, "r²SCAN": -0.16, "PBEsol": -0.2}, "parts_of_PBEsol's_shift_eV": {"initial_state": 0.31, "final_state": -0.51}}, {"atom": "Hf5", "place": "1.2 Å into the monoclinic HfO₂ from interface 2", "bonds_angstrom": {"O112": 2.035, "O128": 2.038, "O223": 2.115, "O212": 2.121, "O110": 2.138, "O251": 2.201, "O239": 2.482}, "iao_charge": 1.58, "Hf 4f shift, eV": {"HSE06": 0.55, "r²SCAN": 0.52, "PBEsol": 0.48}, "parts_of_PBEsol's_shift_eV": {"initial_state": 0.35, "final_state": 0.13}}], "with_the_defect": [{"charge": "+4", "net_spin_moment_mu_B": 0, "Fermi levels at which our DFT code's HSE06 has it lowest of the charges that stayed at the defect, in eV over the valence edge of monoclinic HfO₂ where that layer comes nearest, in a gap of 5.68 eV": [0.0, 2.16], "place": "0.5 Å into the amorphous SiO₂ from interface 2", "new_bonds_angstrom": {"O143–H269": 0.97, "Si187–O195": 1.81, "O207–H268": 0.97}, "broken_bonds_angstrom": {"Hf3–O243": 3.08, "Hf5–O239": 2.92}, "atoms_with_a_hole": [{"atom": "O207", "which": "bonded to the added H", "place": "1.0 Å into the amorphous SiO₂ from interface 2", "bonds_angstrom": {"H268": 0.965, "Si173": 1.687, "Hf3": 2.403}, "bond_angles_degrees": [116, 117, 122], "iao_charge": -0.8, "O 1s shift, eV": {"HSE06": 4.57, "r²SCAN": 4.56, "PBEsol": 4.26}, "parts_of_PBEsol's_shift_eV": {"initial_state": 2.69, "final_state": 1.57}, "change_eV": {"HSE06": 4.44, "r²SCAN": 4.38, "PBEsol": 4.1}, "parts_of_PBEsol's_change_eV": {"initial_state": 3.32, "final_state": 0.78}}, {"atom": "O143", "which": "bonded to the added H", "place": "0.1 Å into the monoclinic HfO₂ from interface 2", "bonds_angstrom": {"H269": 0.97, "Hf2": 2.026, "Hf8": 2.184}, "bond_angles_degrees": [106, 126, 126], "iao_charge": -0.73, "O 1s shift, eV": {"HSE06": 2.97, "r²SCAN": 2.94, "PBEsol": 2.68}, "parts_of_PBEsol's_shift_eV": {"initial_state": 1.79, "final_state": 0.89}, "change_eV": {"HSE06": 3.74, "r²SCAN": 3.66, "PBEsol": 3.37}, "parts_of_PBEsol's_change_eV": {"initial_state": 2.53, "final_state": 0.84}}, {"atom": "Si187", "which": "3.5 Å from the defect's centre", "place": "1.8 Å into the amorphous SiO₂ from interface 2", "bonds_angstrom": {"O243": 1.588, "O216": 1.612, "O239": 1.633, "O195": 1.808}, "iao_charge": 1.78, "Si 2p shift, eV": {"HSE06": 1.73, "r²SCAN": 1.65, "PBEsol": 1.49}, "parts_of_PBEsol's_shift_eV": {"initial_state": 2.02, "final_state": -0.53}, "change_eV": {"HSE06": 1.85, "r²SCAN": 1.81, "PBEsol": 1.69}, "parts_of_PBEsol's_change_eV": {"initial_state": 1.71, "final_state": -0.02}}, {"atom": "Hf5", "which": "6.1 Å from the defect's centre", "place": "1.2 Å into the monoclinic HfO₂ from interface 2", "bonds_angstrom": {"O128": 1.962, "O110": 2.0, "O112": 2.026, "O223": 2.058, "O251": 2.169}, "iao_charge": 1.6, "Hf 4f shift, eV": {"HSE06": 1.55, "r²SCAN": 1.51, "PBEsol": 1.4}, "parts_of_PBEsol's_shift_eV": {"initial_state": 1.28, "final_state": 0.12}, "change_eV": {"HSE06": 1.0, "r²SCAN": 0.99, "PBEsol": 0.92}, "parts_of_PBEsol's_change_eV": {"initial_state": 0.94, "final_state": -0.02}}], "near_atoms_angstrom": {"H268": [0.37, 0.32, -0.79], "O207": [1.19, 0.71, -0.47], "O209": [-1.79, -0.85, 0.62], "O243": [-1.7, 1.62, 0.01], "Si173": [2.62, -0.1, -0.83], "O131": [0.82, -2.43, 1.28], "O148": [2.34, -1.36, -1.79], "Si187": [-2.23, 2.38, -1.28], "O234": [0.18, 3.95, 0.41], "O208": [1.34, -3.76, -2.07], "Si164": [-0.03, 4.43, -1.18], "O128": [-3.21, 2.62, 2.18], "O230": [3.46, -3.4, -0.64], "H269": [1.36, -4.8, -0.22], "O226": [1.35, 4.57, -1.99], "O143": [1.6, -5.22, 0.62], "Hf8": [0.32, 5.42, 2.02], "O134": [-0.82, -5.67, -1.07], "Hf2": [3.27, -4.84, 1.69], "Hf5": [-3.91, 4.39, 1.73], "O95": [-1.0, 4.96, 3.56], "O251": [-4.07, -5.38, 0.5]}, "PBEsol's initial-state changes of the near atoms' lines, with no hole, eV": {"O207 1s": 3.32, "O209 1s": 1.14, "O243 1s": 0.89, "Si173 2p": 1.77, "O131 1s": 1.06, "O148 1s": 1.56, "Si187 2p": 1.71, "O234 1s": 1.63, "O208 1s": 1.36, "Si164 2p": 1.3, "O128 1s": 1.14, "O230 1s": 1.4, "O226 1s": 0.95, "O143 1s": 2.53, "Hf8 4f": 1.02, "O134 1s": 1.01, "Hf2 4f": 1.55, "Hf5 4f": 0.94, "O95 1s": 1.08, "O251 1s": 0.83}}, {"charge": "+2", "net_spin_moment_mu_B": 0, "Fermi levels at which our DFT code's HSE06 has it lowest of the charges that stayed at the defect, in eV over the valence edge of monoclinic HfO₂ where that layer comes nearest, in a gap of 5.68 eV": [2.18, 2.95], "place": "0.1 Å into the monoclinic HfO₂ from interface 2", "new_bonds_angstrom": {"Hf2–O96": 2.4, "Hf5–H269": 2.15, "O143–H268": 0.96, "Si187–H269": 1.55}, "atoms_with_a_hole": [{"atom": "O207", "which": "4.9 Å from the defect's centre", "place": "0.8 Å into the amorphous SiO₂ from interface 2", "bonds_angstrom": {"Si173": 1.608, "Hf3": 2.005}, "bond_angles_degrees": [130], "iao_charge": -0.84, "O 1s shift, eV": {"HSE06": 0.62, "r²SCAN": 0.65, "PBEsol": 0.6}, "parts_of_PBEsol's_shift_eV": {"initial_state": -0.09, "final_state": 0.69}, "change_eV": {"HSE06": 0.49, "r²SCAN": 0.48, "PBEsol": 0.44}, "parts_of_PBEsol's_change_eV": {"initial_state": 0.53, "final_state": -0.09}}, {"atom": "O143", "which": "bonded to the added H", "place": "0.3 Å into the monoclinic HfO₂ from interface 2", "bonds_angstrom": {"H268": 0.965, "Hf2": 2.049, "Hf8": 2.254}, "bond_angles_degrees": [108, 123, 128], "iao_charge": -0.75, "O 1s shift, eV": {"HSE06": 2.4, "r²SCAN": 2.39, "PBEsol": 2.19}, "parts_of_PBEsol's_shift_eV": {"initial_state": 1.29, "final_state": 0.9}, "change_eV": {"HSE06": 3.16, "r²SCAN": 3.11, "PBEsol": 2.87}, "parts_of_PBEsol's_change_eV": {"initial_state": 2.03, "final_state": 0.84}}, {"atom": "Si187", "which": "bonded to the added H", "place": "0.8 Å into the amorphous SiO₂ from interface 2", "bonds_angstrom": {"H269": 1.551, "O243": 1.601, "O216": 1.609, "O239": 1.631}, "iao_charge": 1.64, "Si 2p shift, eV": {"HSE06": 0.68, "r²SCAN": 0.58, "PBEsol": 0.48}, "parts_of_PBEsol's_shift_eV": {"initial_state": 1.14, "final_state": -0.66}, "change_eV": {"HSE06": 0.8, "r²SCAN": 0.74, "PBEsol": 0.69}, "parts_of_PBEsol's_change_eV": {"initial_state": 0.83, "final_state": -0.14}}, {"atom": "Hf5", "which": "bonded to the added H", "place": "1.2 Å into the monoclinic HfO₂ from interface 2", "bonds_angstrom": {"O128": 1.996, "O112": 2.041, "O110": 2.043, "O223": 2.064, "H269": 2.152, "O251": 2.195, "O239": 2.67}, "iao_charge": 1.53, "Hf 4f shift, eV": {"HSE06": 1.31, "r²SCAN": 1.24, "PBEsol": 1.13}, "parts_of_PBEsol's_shift_eV": {"initial_state": 1.07, "final_state": 0.06}, "change_eV": {"HSE06": 0.76, "r²SCAN": 0.72, "PBEsol": 0.66}, "parts_of_PBEsol's_change_eV": {"initial_state": 0.72, "final_state": -0.06}}], "near_atoms_angstrom": {"O234": [1.18, -1.09, -0.18], "H269": [-1.35, -0.92, 0.15], "Hf8": [1.07, 0.21, 1.47], "O134": [0.29, 0.89, -1.62], "Si164": [0.86, -0.6, -1.73], "O126": [-0.19, 1.8, 1.62], "Si187": [-1.29, -2.08, -0.87], "O216": [-0.4, -1.59, -2.12], "O143": [2.66, 1.25, 0.25], "O95": [-0.4, -0.29, 2.95], "H268": [2.46, 1.71, -0.58], "O243": [-0.63, -3.29, -0.04], "O251": [-3.32, 0.94, -0.06], "Hf5": [-3.25, -0.89, 1.15], "O239": [-2.89, -2.13, -1.18], "O128": [-2.67, -2.73, 1.66], "O131": [1.53, 3.94, 0.62], "O208": [2.12, 2.72, -2.83], "Hf2": [4.33, 1.43, 1.43], "O207": [1.87, -4.47, -0.92], "O230": [4.34, 3.0, -1.56], "Si182": [3.5, 3.56, -2.82]}, "PBEsol's initial-state changes of the near atoms' lines, with no hole, eV": {"O234 1s": 0.96, "Hf8 4f": 0.85, "O134 1s": 0.82, "Si164 2p": 0.75, "O126 1s": 0.68, "Si187 2p": 0.83, "O216 1s": 1.11, "O143 1s": 2.03, "O95 1s": 0.8, "O243 1s": 0.79, "O251 1s": 0.73, "Hf5 4f": 0.72, "O239 1s": 0.76, "O128 1s": 0.68, "O131 1s": 0.49, "O208 1s": 0.57, "Hf2 4f": 1.01, "O230 1s": 0.35, "Si182 2p": 0.45}}, {"charge": "0", "net_spin_moment_mu_B": 0, "Fermi levels at which our DFT code's HSE06 has it lowest of the charges that stayed at the defect, in eV over the valence edge of monoclinic HfO₂ where that layer comes nearest, in a gap of 5.68 eV": [2.96, 5.68], "place": "0.3 Å into the amorphous SiO₂ from interface 2", "new_bonds_angstrom": {"Hf5–H268": 2.04, "Hf8–H268": 2.11, "Si187–O207": 1.66, "Si187–H269": 1.45}, "broken_bonds_angstrom": {"Si187–O239": 4.06}, "atoms_with_a_hole": [{"atom": "O207", "which": "3.7 Å from the defect's centre", "place": "1.1 Å into the amorphous SiO₂ from interface 2", "bonds_angstrom": {"Si173": 1.638, "Si187": 1.656, "Hf3": 2.64}, "bond_angles_degrees": [86, 118, 156], "iao_charge": -0.9, "O 1s shift, eV": {"HSE06": 1.99, "r²SCAN": 2.06, "PBEsol": 1.94}, "parts_of_PBEsol's_shift_eV": {"initial_state": 0.76, "final_state": 1.18}, "change_eV": {"HSE06": 1.86, "r²SCAN": 1.88, "PBEsol": 1.78}, "parts_of_PBEsol's_change_eV": {"initial_state": 1.38, "final_state": 0.4}}, {"atom": "O143", "which": "4.5 Å from the defect's centre", "place": "0.3 Å into the monoclinic HfO₂ from interface 2", "bonds_angstrom": {"Hf2": 1.889, "Hf8": 2.032}, "bond_angles_degrees": [113], "iao_charge": -0.7, "O 1s shift, eV": {"HSE06": -0.67, "r²SCAN": -0.61, "PBEsol": -0.6}, "parts_of_PBEsol's_shift_eV": {"initial_state": -0.63, "final_state": 0.03}, "change_eV": {"HSE06": 0.1, "r²SCAN": 0.1, "PBEsol": 0.09}, "parts_of_PBEsol's_change_eV": {"initial_state": 0.11, "final_state": -0.02}}, {"atom": "Si187", "which": "bonded to the added H", "place": "1.5 Å into the amorphous SiO₂ from interface 2", "bonds_angstrom": {"H269": 1.449, "O216": 1.622, "O243": 1.651, "O207": 1.656}, "iao_charge": 1.52, "Si 2p shift, eV": {"HSE06": -0.61, "r²SCAN": -0.64, "PBEsol": -0.61}, "parts_of_PBEsol's_shift_eV": {"initial_state": -0.2, "final_state": -0.41}, "change_eV": {"HSE06": -0.49, "r²SCAN": -0.48, "PBEsol": -0.41}, "parts_of_PBEsol's_change_eV": {"initial_state": -0.51, "final_state": 0.1}}, {"atom": "Hf5", "which": "bonded to the added H", "place": "1.0 Å into the monoclinic HfO₂ from interface 2", "bonds_angstrom": {"O128": 2.029, "H268": 2.041, "O239": 2.048, "O112": 2.193, "O110": 2.227, "O223": 2.241, "O251": 2.25}, "iao_charge": 1.56, "Hf 4f shift, eV": {"HSE06": 0.17, "r²SCAN": 0.16, "PBEsol": 0.14}, "parts_of_PBEsol's_shift_eV": {"initial_state": 0.07, "final_state": 0.07}, "change_eV": {"HSE06": -0.38, "r²SCAN": -0.35, "PBEsol": -0.33}, "parts_of_PBEsol's_change_eV": {"initial_state": -0.27, "final_state": -0.06}}], "near_atoms_angstrom": {"O243": [0.68, -1.62, 0.35], "H268": [-0.21, 1.57, 1.2], "O234": [2.05, 0.78, 0.21], "O239": [-2.09, 0.43, -0.6], "O216": [1.33, -0.43, -1.92], "Si164": [1.83, 1.04, -1.39], "Si187": [1.2, -1.87, -1.19], "O128": [-1.7, -0.75, 2.03], "Hf5": [-2.19, 1.09, 1.33], "O134": [0.76, 2.21, -1.67], "Hf8": [1.71, 2.23, 1.77], "H269": [0.46, -2.81, -2.02], "O207": [2.7, -2.46, -0.82], "O251": [-2.54, 3.07, 0.31], "O209": [-0.3, -4.05, 0.27], "O95": [0.58, 1.84, 3.62], "O195": [-1.51, -2.02, -3.33], "O112": [-2.1, 2.72, 2.8], "O143": [3.13, 3.15, 0.64], "O126": [0.69, 3.94, 2.19], "O144": [-1.92, -4.2, -1.75], "Si177": [-2.5, -3.27, -2.94]}, "PBEsol's initial-state changes of the near atoms' lines, with no hole, eV": {"O243 1s": 0.18, "O234 1s": -0.03, "O239 1s": -2.03, "O216 1s": -0.09, "Si164 2p": -0.04, "Si187 2p": -0.51, "O128 1s": 0.0, "Hf5 4f": -0.27, "O134 1s": 0.04, "Hf8 4f": -0.09, "O207 1s": 1.38, "O251 1s": -0.28, "O209 1s": 0.17, "O95 1s": -0.05, "O195 1s": -0.02, "O112 1s": -0.33, "O126 1s": 0.03, "O144 1s": 0.06, "Si177 2p": -0.01}}], "agreement_of_the_functionals_on_the_changes": {"margin": 0.1, "all methods": {"on_each_atom's_sign": {"agree": 11, "disagree": 0, "too_close_to_tell": 1}, "on_each_pair's_order": {"agree": 63, "disagree": 0, "too_close_to_tell": 3}}, "r²SCAN against HSE06": {"on_each_atom's_sign": {"agree": 11, "disagree": 0, "too_close_to_tell": 1}, "on_each_pair's_order": {"agree": 64, "disagree": 0, "too_close_to_tell": 2}, "mean_difference": -0.0242, "mean_absolute_difference_as_percent_of_the_mean_size": 2.1, "mean_absolute_difference_in_changes_between_atoms_as_percent_of_their_mean_size": 2.3}, "PBEsol against HSE06": {"on_each_atom's_sign": {"agree": 11, "disagree": 0, "too_close_to_tell": 1}, "on_each_pair's_order": {"agree": 63, "disagree": 0, "too_close_to_tell": 3}, "mean_difference": -0.122, "mean_absolute_difference_as_percent_of_the_mean_size": 9.0, "mean_absolute_difference_in_changes_between_atoms_as_percent_of_their_mean_size": 9.0}}, "median minutes for one hole on 32 CPUs, with each functional starting from the last one's orbitals": {"PBEsol": 7.5, "r²SCAN": 8.3, "HSE06": 41.4}, "run_times": ["single points of the ground state in VASP, in PBEsol, then r²SCAN, then HSE06, 4 runs (267 to 268 atoms): 4,482 to 5,779 s each on 32 vCPUs (AMD EPYC).", "single points with a core hole in VASP, in PBEsol, then r²SCAN, then HSE06, 28 runs (267 to 268 atoms): 2,278 to 8,380 s each on 32 vCPUs (AMD EPYC, Intel Xeon).", "single points with a core hole in VASP, in PBEsol, then r²SCAN, 2 runs (268 atoms): 2,384 to 2,675 s each on 32 vCPUs (AMD EPYC).", "single points with a core hole and no empty bands in VASP, from PBEsol's ground state, in PBEsol, then r²SCAN (268 atoms): 1,256 s on 32 vCPUs (AMD EPYC)."]}